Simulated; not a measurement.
{"formula": "Y2O2(O2)", "space_group": "C2/m", "property": "elastic stiffness", "method": {"name": "r²SCAN, from the stresses under strains of about 1% with the atoms relaxed, at 0 K", "program": "dft", "known_error": "In our tests of r²SCAN on semiconductors and insulators without moments, the bulk modulus was typically 6% from the measured one (167 crystals), and the shear modulus 4%, mostly too high (57)."}, "notes": ["The constants are the independent ones, in Voigt's notation, with x along a and y in the plane of a and b.", "The first three moduli are a polycrystal's, as Hill's means of Reuss's and Voigt's bounds, and they give the sound speeds and the Debye temperature. The hydrostatic bulk modulus is a single crystal's, in the limit of zero pressure. The minimum conductivity is Cahill's estimate of what vibrations alone would carry in the same solid fully disordered, at high temperature, and isn't the crystal's.", "An elastically stable crystal can still have unstable vibrations.", "The remaining notes are on the crystal's structure and ground state.", "The gap in r²SCAN is typically 20 to 30% too narrow, by our tests."], "caution": "Some of these results are doubtful; see the notes after them.", "structure": {"cell": {"a": 6.699, "b": 3.751, "c": 6.188, "beta": 96.78}, "sites": [["Y", "4i", 0.1875, 0, 0.2294], ["O", "4i", 0.1476, 0, 0.8546], ["O", "4i", 0.4104, 0, 0.5589]], "relaxed_in": "r²SCAN", "starting_structure": "a calculated one from the Open Quantum Materials Database"}, "values": {"bulk_modulus_GPa": 149, "shear_modulus_GPa": 48.8, "young_modulus_GPa": 132, "poisson_ratio": 0.35, "elastically_stable": true, "elastic_constants_GPa": {"C11": 194, "C12": 157, "C13": 102, "C22": 236, "C23": 119, "C33": 220, "C44": 82.3, "C55": 89.1, "C66": 77.9, "C15": -55.6, "C25": 20.2, "C35": 12.0, "C46": 12.3}, "density_g_per_cm3": 5.2, "hydrostatic_bulk_modulus_GPa": 142, "bulk_modulus_bounds_GPa": [142, 156], "shear_modulus_bounds_GPa": [29.6, 68.0], "universal_anisotropy_index": 6.6, "bulk_over_shear_modulus": 3.06, "young_moduli_along_x_y_z_GPa": [31.6, 51.2, 143], "linear_compressibilities_along_x_y_z_per_TPa": [6.04, -1.2, 2.19], "longitudinal_sound_speed_km_per_s": 6.42, "transverse_sound_speed_km_per_s": 3.06, "mean_sound_speed_km_per_s": 3.44, "debye_temperature_K": 438, "minimum_lattice_thermal_conductivity_W_per_m_K": 1.3}, "ground_state": {"method": "r²SCAN", "program": "dft", "energy_above_hull_meV_per_atom": 1, "magnetic_order": "none"}, "notes_on_the_results": {"notes": ["The crystal is so anisotropic that its polycrystal's shear modulus, and what follows from that, is only a rough guide."]}, "run_times": {"this_property": ["r²SCAN relaxation in a fixed cell for the elastic constants, 4 runs (6 atoms, 240 k-points): from 10 s (5 steps) to 28 s (6 steps) on 4 vCPUs, summing to 76 s.", "r²SCAN relaxation in a fixed cell for the elastic constants, 4 runs (6 atoms, 240 k-points): from 8 s to 15 s (both of those: 5 steps) on 16 vCPUs, summing to 43 s.", "Together these used 17 vCPU-minutes."]}}